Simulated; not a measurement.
{"formula": "IrSi", "space_group": "Pnma", "property": "surface energy and work function", "of": {"face": "(0 1 1)", "termination": "Si, with Ir at 0.78 Å beneath it as cut"}, "method": {"name": "r²SCAN on a slab", "program": "dft", "known_error": "In our r²SCAN tests, work functions were 0.2 eV too low on average and up to 0.7 (37 faces of 16 crystals), and five elements' mean surface energies within 21% of measurement; compounds' are untested."}, "notes": ["The surface stress is rough: in our test on one face of a metal, it went from 0.8 to 1.9 N/m with the mesh and the thickness.", "The cut breaks 20.4 Ir–Si (2.40 to 2.56 Å) and 5.1 Ir–Ir (3.05 Å) bonds per nm², for the two new faces together.", "The slab is bare and stoichiometric. A learned potential (PET-OMat) chose its cut and starting positions, from which r²SCAN relaxed it. A reconstruction may have been missed, and no other thickness was tried.", "The values leave out spin–orbit coupling."], "caution": "The crystal's structure or ground state is in some doubt; see the notes after the results.", "structure": {"cell": {"a": 5.542, "b": 3.251, "c": 6.272}, "sites": [["Ir", "4c", 0.0013, 0.25, 0.2053], ["Si", "4c", 0.1813, 0.25, 0.5631]], "relaxed_in": "r²SCAN", "starting_structure": "a measured one from the Crystallography Open Database", "slab": {"atoms": 32, "thickness_A": 11.5, "surface_cell": {"a": 5.54, "b": 7.06, "gamma": 90.0}}}, "values": {"surface_energy_J_per_m2": 1.67, "work_function_eV": 4.82, "tensile_surface_stress_averaged_over_directions_N_per_m": -1.0, "outer_atoms_move_out_from_slab_middle_A": {"Si": -0.3}}, "measured": ["The measured work function is 5.08 eV, on a bulk sample (quoted by Drummond, 1999).", "A measured value depends on the face, and on how clean and flat the surface was."], "ground_state": {"method": "r²SCAN", "program": "dft", "energy_above_hull_meV_per_atom": 0, "magnetic_order": "none"}, "notes_on_the_results": {"notes": ["The remaining notes are on the crystal's structure and ground state.", "Learned potentials relaxed some other structures of this formula and put them higher, and DFT didn't calculate them, so one may still be lower."]}, "run_times": {"this_property": ["The learned potential PET-OMat, screening and relaxations of candidate slabs, 3 runs (at most 112 atoms): from 44 s (1 face) to 4.5 min (14 faces) on 16 vCPUs (AMD EPYC), summing to 6.0 min.", "r²SCAN relaxation in a fixed cell, 4 runs (cell with vacuum): from 76 s (24 atoms, 72 k-points, 5 steps) to 4.5 min (48 atoms, 36 k-points, 6 steps) on 16 vCPUs, summing to 12 min.", "r²SCAN single point, 7 runs: from 8 s (8 atoms, 1,836 k-points) to 1.9 min (48 atoms, 81 k-points, cell with vacuum) on 16 vCPUs, summing to 4.6 min.", "Together these used 6.0 vCPU-hours.", "These runs were for 4 cuts of its faces together."]}}